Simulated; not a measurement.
{"formula": "Cs3IrF7", "space_group": "P4/mbm", "property": "orbital make-up of the electronic states", "method": {"name": "r²SCAN, with Löwdin's projections of the states", "program": "our DFT code", "known_error": "In our tests on 61 crystals, our DFT code and VASP agreed within 0.05 eV on a centre and 1 point on a share nine times in ten, but another choice of orbitals often changes a share by 10 to 60% of itself, and typically moves a centre by 0.1 eV, or by 0.3 for an early metal's d and 0.7 for a metal's p."}, "notes": ["Our DFT code projects the states on free atoms' orbitals, made orthogonal by Löwdin's method, and our own script averages over energy, so counts and shares are approximate.", "A shell's centre is the mean energy of the middle 80% of its filled states, over all its element's atoms, and its marks are the means around their 10% and 90% points. Its count includes its share of the bonds, so a formally empty shell has one too.", "What a shell has below the lowest energy that is counted, as in the 2s bands of N, O and F, is left out, so its count can be short.", "Energies are from the valence-band top, and states are counted down to −12 eV, or −17 for Cs 5p. A shell may have gaps between its marks, so its centre is a mean and needn't be a level. Weight in a distant band can pull a mark far out, and the centre too.", "The shares of the highest filled and the lowest empty state are means over any states that are degenerate with them. Those within 0.3 eV can differ, since a flatter band nearby can outweigh that state.", "The rest of the states lies in shells that aren't named, such as most elements' outer s, or in no orbital, as between the atoms. Most metals' empty p shells aren't projected on, so their neighbours' counts and shares take in part of that weight.", "The empty d shell of Cs isn't projected on, so the other atoms' shares take in part of that weight.", "These states are calculated without spin–orbit coupling, which would split Cs 5p and Ir 5d.", "The remaining notes are on the crystal's structure and ground state.", "The magnetic orders were compared without spin–orbit coupling, which is strong on Ir, and can change which is lowest.", "r²SCAN can choose the wrong magnetic order, or give one to a crystal that really has none."], "caution": "The crystal's structure or ground state is in some doubt; see the notes after the results.", "structure": {"cell": {"a": 8.437, "c": 6.347}, "sites": [["Cs", "2a", 0, 0, 0], ["Cs", "4h", 0.1875, 0.6875, 0.5], ["Ir", "2d", 0, 0.5, 0], ["F", "2b", 0, 0, 0.5], ["F", "4g", 0.1615, 0.6615, 0], ["F", "8k", 0.3849, 0.8849, 0.2193]], "relaxed_in": "r²SCAN", "starting_structure": "a calculated one from the Alexandria database"}, "values": {"filled_shells": {"Cs 5p": {"electrons_per_atom": 5.9, "centre_eV": -6.74, "lower_mark_eV": -7.4, "upper_mark_eV": -5.4}, "Ir 5d": {"electrons_per_atom": 6.4, "centre_eV": -3.28, "lower_mark_eV": -7.1, "upper_mark_eV": -0.1}, "F 2p": {"electrons_per_atom": 5.6, "centre_eV": -4.01, "lower_mark_eV": -6.7, "upper_mark_eV": -1.2}}, "shares_within_0.3_eV_of_the_valence_band_top_percent": {"Ir 5d": 66, "F 2p": 33, "the rest": 1}, "shares_within_0.3_eV_of_the_conduction_band_bottom_percent": {"Ir 5d": 72, "F 2p": 27, "the rest": 2}, "shares_of_the_highest_filled_state_percent": {"Ir 5d": 66, "F 2p": 34, "the rest": 1}, "shares_of_the_lowest_empty_state_percent": {"Ir 5d": 73, "F 2p": 25, "the rest": 2}, "other_spins_edge_below_the_valence_band_top_eV": 0.3, "other_spins_edge_above_the_conduction_band_bottom_eV": 2.83, "top_and_bottom_have_opposite_spins": false}, "ground_state": {"method": "r²SCAN", "program": "our DFT code", "energy_above_hull_meV_per_atom": 1, "magnetic_order": "ferromagnetic", "kind_of_order_is_decided_in_this_method": false}, "notes_on_the_results": {"notes": ["The highest energy at which Cs 5p holds most of the states is −6.31 eV, with no empty range between that and the next filled states.", "The remaining notes are on the crystal's structure and ground state.", "The magnetic order is undecided, since the lowest states are too close to rank with confidence.", "Without a U, the gap in r²SCAN of a compound with moments on an open d shell can be several times too narrow.", "Spin–orbit coupling takes the ground state's largest spin moment from 0.51 to 0.34 μB."]}, "run_times": {"this_property": ["Our DFT code, r²SCAN single point with density of states (22 atoms, 80 k-points, 441-point k-mesh for the density of states, spin-polarised): 1.9 min on 16 vCPUs (Intel Xeon)."]}}